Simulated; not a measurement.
{"formula": "Ba4OSe2S", "space_group": "Imma", "property": "spin–orbit splittings at the band edges", "method": {"name": "r²SCAN with spin–orbit coupling", "program": "dft", "known_error": "In our tests on 11 semiconductors with no atom heavier than tellurium, r²SCAN's split-off energies were typically 5% under the measured ones (in Carrier and Wei, arXiv:cond-mat/0403409), while its gaps are usually too narrow, and its spin splittings have had only one test against measurement (Sakano et al., arXiv:1205.3005)."}, "notes": ["The bands, and so the gap, were made self-consistent with spin–orbit coupling, with no atom moved.", "The crystal has an inversion, which with time reversal keeps every level twofold, so no band's spins are split.", "The remaining notes are on the crystal's structure and ground state.", "The gap in r²SCAN+rVV10 is typically 20 to 30% too narrow, by our tests."], "structure": {"cell": {"a": 8.932, "b": 8.907, "c": 12.536}, "sites": [["Ba", "8h", 0, 0.0202, 0.2527], ["Ba", "8i", 0.2446, 0.25, 0.4786], ["O", "4c", 0.25, 0.25, 0.25], ["Se", "4a", 0, 0, 0], ["Se", "4d", 0.25, 0.25, 0.75], ["S", "4b", 0, 0, 0.5]], "relaxed_in": "r²SCAN+rVV10", "starting_structure": "a calculated one from the Alexandria database"}, "values": {"r²SCAN_gap_without_the_coupling_eV": 2.06, "r²SCAN_gap_with_the_coupling_eV": 1.99, "valence_top_at": "Γ", "conduction_bottom_at": "Γ", "valence_spin_splitting_meV": 0, "valence_spin_splitting_coefficient_α_eV_Å": 0, "conduction_spin_splitting_meV": 0, "conduction_spin_splitting_coefficient_α_eV_Å": 0}, "ground_state": {"method": "r²SCAN+rVV10", "program": "dft", "energy_above_hull_meV_per_atom": 115, "magnetic_order": "none"}, "notes_on_the_results": {"notes": ["Without the coupling, the conduction edge at Γ has three levels within 132 meV. With it, the second pair of levels there lies 106 meV higher than the first, and the third 132 meV higher. The closest fit to one threefold level has a split-off energy of 5.2 meV. That doesn't count as a value, since unrelated levels can fit so small an energy by chance.", "Without the coupling, the valence edge isn't a threefold level that lies clear of the other bands, so it gets no split-off energy."]}, "run_times": {"this_property": ["r²SCAN single point, 2 runs (16 atoms): 12 s (3×3×3 k-mesh) and 17 s (72 k-points) on 4 vCPUs (AMD EPYC).", "r²SCAN single point with band energies (16 atoms, 3×3×3 k-mesh, bands at 55 k-points): 15 s on 16 vCPUs (AMD EPYC).", "r²SCAN single point with band energies (16 atoms, 3×3×3 k-mesh, bands at 4 k-points): 9 s on 4 vCPUs (AMD EPYC).", "r²SCAN+SOC single point with band energies (16 atoms, 3×3×3 k-mesh, with a search for the band edges over many further k-points): 20 s on 16 vCPUs (AMD EPYC).", "Together these used 12 vCPU-minutes."]}}